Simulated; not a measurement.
{"formula": "ThS2", "space_group": "Pnma", "property": "relaxed structure and ground state", "method": {"name": "AM05", "program": "VASP 6.6.1", "in_general": "The crystal is relaxed with density functional theory in VASP, a plane-wave PAW code, using AM05, a GGA functional, with spin. DFT starts from a learned potential's guess (PET-MAD or PET-OMat) where that lies near the starting structure, and from the starting structure too where the guess goes far. A few collinear magnetic orders are tried wherever a moment survives, and the relaxation keeps the starting symmetry unless such an order lowers it. All this is at 0 K, for perfectly ordered crystals, without zero-point energy, spin–orbit coupling, a Hubbard U or long-range dispersion forces. VASP gives the energies, forces and stresses, and our own optimiser moves the atoms and the cell, with the stress corrected for the finite cutoff."}, "notes": ["Thorium has no stable isotope, so this crystal is radioactive."], "values": {"volume_Å3_per_atom": 21.71, "density_g_per_cm3": 7.55, "band_gap_eV": 0.79, "least_direct_gap_eV": 0.79, "magnetic_order": "none"}, "structure": {"cell": {"a": 7.194, "b": 4.23, "c": 8.561}, "sites": [["Th", "4c", 0.2491, 0.25, 0.1203], ["S", "4c", 0.3604, 0.25, 0.4309], ["S", "4c", 0.4708, 0.25, 0.8337]], "relaxed_in": "AM05", "starting_structure": "a measured one from the Crystallography Open Database", "before_relaxation": {"space_group": "Pnma", "cell": {"a": 7.267, "b": 4.273, "c": 8.615}, "sites": [["Th", "4c", 0.2474, 0.25, 0.1198], ["S", "4c", 0.3597, 0.25, 0.4302], ["S", "4c", 0.4703, 0.25, 0.8338]]}}, "measured": ["Measured at an unlisted temperature: a = 7.267 Å, b = 4.273 Å and c = 8.615 Å (Zeitschrift für Naturforschung A 39, 778, 1984; COD 7222862). The relaxed volume is 2.6% smaller. In the measured cell, the relaxed fractional coordinates put every atom within 0.02 Å of its measured place."], "notes_on_the_results": {"notes": ["Relaxed ThS₂: space group Pnma, 12 atoms in the primitive cell, 21.71 Å³ per atom, 7.55 g/cm³", "Neighbours: Th has 9 S at 2.78 to 3.21 Å. S1 has 4 Th (3 at 2.78 and 1 at 2.83 Å). S2 has 5 Th (1 at 2.93, 2 at 2.95 and 2 at 3.21 Å).", "Elemental S couldn't be calculated in AM05, so there is no formation energy.", "Magnetism: no moments survive from a start with parallel spins.", "Band gap (AM05): 0.79 eV, direct, at Γ."]}, "run_times": {"this_calculation": ["VASP, AM05 single point, 3 runs (12 atoms): from 54 s (90 k-points) to 75 s (96 k-points) on 16 vCPUs (AMD EPYC), summing to 3.4 min.", "The learned potential PET-OMat, finite-difference Hessian to precondition DFT's relaxation (12 atoms): 17 s on 4 vCPUs (Intel Xeon).", "VASP, AM05 relaxation (12 atoms, 40 k-points, 4 steps): 2.0 min on 16 vCPUs (AMD EPYC).", "VASP, AM05 single point with band energies (12 atoms, 90 k-points, bands at 118 k-points): 1.8 min on 16 vCPUs (Intel Xeon).", "Together these used 1.9 vCPU-hours."]}}